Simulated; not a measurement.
{"formula": "CaRh2B2", "space_group": "Fddd", "property": "phonon-limited electrical resistivity", "method": {"name": "Harmonic phonons and their coupling to the electrons by linear response in r²SCAN, without spin–orbit coupling, and then the Boltzmann equation, whose result our own script scales to the converged plasma energy", "program": "dft", "known_error": "In our tests it gave 0.35 to 1.6 times the measured resistivities of 37 compounds, and typically 0.85 times."}, "notes": ["The mesh of phonons stands for a supercell 12 Å wide. The electrons' smearing of 0.4 eV, with which the phonons were calculated, can hide a weak charge-density wave. For the sums over the Fermi surface, the phonons and their coupling were interpolated onto a much denser mesh.", "The resistivity that is given without an axis is the inverse of the conductivity's mean over directions, the mean free path is a mean too, and the plasma energy a root mean square.", "In our tests on 20 superconductors, λ in r²SCAN was typically 1.5 times the value inferred from experiment."], "structure": {"origin_choice": 2, "cell": {"a": 5.922, "b": 9.225, "c": 10.515}, "sites": [["Ca", "8a", 0.125, 0.125, 0.125], ["Rh", "16g", 0.125, 0.125, 0.4946], ["B", "16f", 0.125, 0.4489, 0.125]], "relaxed_in": "r²SCAN", "starting_structure": "a measured one from the Crystallography Open Database"}, "values": {"resistivity_300K_microohm_cm": 39, "resistivity_by_axis_300K_microohm_cm": {"a": 33, "b": 32, "c": 65}, "resistivity_rise_300K_percent_per_K": 0.42, "resistivity_77K_microohm_cm": 4.3, "resistivity_of_8nm_wire_along_best_of_three_axes_300K_microohm_cm": 63, "current_weighted_mean_free_path_300K_nm": 11, "drude_lifetime_300K_fs": 22, "electronic_thermal_conductivity_by_wiedemann_franz_300K_W_per_m_K": 19, "plasma_energy_eV": 2.4, "plasma_energy_by_axis_eV": {"a": 2.6, "b": 2.6, "c": 1.9}, "root_mean_square_fermi_speed_1e6_m_per_s": 0.45, "states_of_both_spins_at_fermi_level_per_eV_per_atom": 0.15, "electron_phonon_coupling_lambda": 0.22, "transport_electron_phonon_coupling": 0.22, "phonon_energy_below_which_half_of_the_transport_coupling_lies_meV": 24, "phonon_energy_below_which_half_of_the_resistivity_at_77K_lies_meV": 16}, "ground_state": {"method": "r²SCAN", "program": "dft", "energy_above_hull_meV_per_atom": 0, "magnetic_order": "none"}, "notes_on_the_results": {"notes": ["In μΩ cm, the resistivity is 1207 times the transport coupling, λ_tr, over the square of the plasma energy in eV, times 0.86 for how fully 300 K excites the phonons, and times 0.99 for the rest: the current favours the states that scatter least, and the bands change within kT of the Fermi level. The rise with temperature and the value at 77 K are by Ziman's formula, which at 77 K lay 10 to 80% above the full Boltzmann equation in our tests.", "The wire is a square one along a, the best of three directions at right angles, whose walls scatter every electron diffusely. Wires in other directions may differ: in our two tests on cubic metals, they gave up to 7% more in NiAl, and about twice as much in ReO₃.", "The mean free path isn't scaled to the converged plasma energy, and its convergence with the mesh for the Fermi surface wasn't checked. With an eighth of the points on the mesh for the Fermi surface, the resistivity comes out 1% lower, and the wire's differs by under 1%. The full mesh's density of states is within 3% of the converged one. The phonons' own mesh wasn't refined. At q = (0.5, 0.5, 0.5) in the reciprocal axes of the cell that is given, where a distortion would double the primitive cell, the phonons are merely interpolated, so an instability there could be missed."]}, "run_times": {"this_property": ["r²SCAN single point, 2 runs (10 atoms): 7 s (72 k-points) and 25 s (9×9×9 k-mesh) on 4 vCPUs (AMD EPYC).", "r²SCAN relaxation (10 atoms, 256 k-points, 3 steps): 7 s on 16 vCPUs (AMD EPYC).", "r²SCAN DFPT electron–phonon coupling with its ground state, Boltzmann resistivity and Eliashberg equations (10 atoms, 432 k-points, 16-point q-mesh, 8,192-point fine k- and q-mesh): 4.0 h on 60 vCPUs (Intel Xeon).", "Together these used 237 vCPU-hours."]}}